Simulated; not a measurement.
{"formula": "YRh3P2", "space_group": "C2/m", "property": "orbital make-up of the electronic states", "method": {"name": "r²SCAN, with Löwdin's projections of the states", "program": "our DFT code", "known_error": "In our tests on 61 crystals, our DFT code and VASP agreed within 0.05 eV on a centre and 1 point on a share nine times in ten, but another choice of orbitals often changes a share by 10 to 60% of itself, and typically moves a centre by 0.1 eV, or by 0.3 for an early metal's d and 0.7 for a metal's p."}, "notes": ["Our DFT code projects the states on free atoms' orbitals, made orthogonal by Löwdin's method, and our own script averages over energy, so counts and shares are approximate.", "A shell's centre is the mean energy of the middle 80% of its filled states, over all its element's atoms, and its marks are the means around their 10% and 90% points. Its count includes its share of the bonds, so a formally empty shell has one too.", "Energies are from the Fermi level, and states are counted down to −12 eV, or −17 for Y 4d and P 3p. A shell may have gaps between its marks, so its centre is a mean and needn't be a level. Weight in a distant band can pull a mark far out, and the centre too.", "Densities of states are of both spins, and are converged to about 5%, except beside narrow peaks and in dips. Those at the Fermi level are averaged over about 0.1 eV, so beside a steep edge they take in its tail.", "The rest of the states lies in shells that aren't named, such as most elements' outer s, or in no orbital, as between the atoms. Most metals' empty p shells aren't projected on, so their neighbours' counts and shares take in part of that weight.", "The d shell of Y is wide enough to take in part of the neighbours' states, so its weight in the filled states and at the Fermi level can be too high."], "caution": "The crystal's structure or ground state is in some doubt; see the notes after the results.", "structure": {"cell": {"a": 15.686, "b": 3.849, "c": 9.601, "beta": 107.49}, "sites": [["Y", "2a", 0, 0, 0], ["Y", "4i", 0.1541, 0, 0.6929], ["Rh", "2d", 0, 0.5, 0.5], ["Rh", "4i", 0.0408, 0, 0.324], ["Rh", "4i", 0.2226, 0, 0.3942], ["Rh", "4i", 0.3227, 0, 0.048], ["Rh", "4i", 0.3724, 0, 0.7943], ["P", "4i", 0.1988, 0, 0.1333], ["P", "4i", 0.3626, 0, 0.5491], ["P", "4i", 0.4605, 0, 0.2214]], "relaxed_in": "r²SCAN", "starting_structure": "a calculated one from the Alexandria database"}, "values": {"filled_shells": {"Y 4d": {"electrons_per_atom": 2.1, "centre_eV": -3.25, "lower_mark_eV": null, "upper_mark_eV": -0.7}, "Rh 4d": {"electrons_per_atom": 8.3, "centre_eV": -3.23, "lower_mark_eV": -6.0, "upper_mark_eV": -1.3}, "P 3p": {"electrons_per_atom": 3.5, "centre_eV": -5.11, "lower_mark_eV": -7.1, "upper_mark_eV": -1.6}}, "states_at_the_fermi_level_per_eV_per_atom": 0.28, "mean_states_per_eV_per_atom_in_ranges_from_the_fermi_level": {"−1.5 to 0 eV": 0.52, "−0.3 to 0 eV": 0.34, "0 to 0.3 eV": 0.39, "0 to 1.5 eV": 0.41}, "shares_at_the_fermi_level_percent": {"Rh 4d": 62, "P 3p": 18, "Y 4d": 13, "the rest": 7}, "states_at_the_fermi_level_per_eV_per_atom_of_its_element": {"Y 4d": 0.21, "Rh 4d": 0.34, "P 3p": 0.15}}, "ground_state": {"method": "r²SCAN", "program": "our DFT code", "energy_above_hull_meV_per_atom": 13, "magnetic_order": "none"}, "notes_on_the_results": {"notes": ["Part of Y 4d lies far down, among the s bands, which pull its lower mark down to −8.9 eV, so that isn't given as a value.", "Within 1.5 eV of the Fermi level the density of states, per eV and atom and averaged over about 0.1 eV, is highest (1.09) at the lower end of that range. Within 1.5 eV of the Fermi level it is lowest (0.25) at +1.40 eV.", "The remaining notes are on the crystal's structure and ground state.", "The crystal lies 13 meV per atom above another structure of this formula, one built by analogy with a form of YCo₃P₂, in space group Pmmn."]}, "run_times": {"this_property": ["Our DFT code, r²SCAN single point with density of states (18 atoms, 400 k-points, 2,268-point k-mesh for the density of states): 2.1 min on 16 vCPUs (AMD EPYC)."]}}